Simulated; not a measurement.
{"formula": "La2Ir4CuSn3", "space_group": "P-4m2", "property": "relaxed structure and formation energy", "method": {"name": "r²SCAN", "program": "our DFT code", "known_error": "On alloys and other crystals with few anions or none in our tests, it missed measured formation enthalpies by 0.05 eV per atom and volumes by 1.5% on average. Its competing phases and elements may have used any of our builds. Put on one zero, their energies agreed within 0.13 meV per atom in nine of ten, but about one magnetic run in fifty ended in another state."}, "notes": ["A learned potential took the relaxation's first steps, and DFT finished it. No distortion of lower symmetry was looked for, except any that an order of spins or orbitals brings, so the crystal may be unstable against one.", "The values with spin–orbit coupling rest on a further run, with no atom moved. All the others leave it out. In our tests on six compounds, our DFT code and VASP differed by 0.01 eV per atom on average in the coupling's effect on the formation energy.", "The hull is built from a list of measured and predicted phases of these elements, in the same method. Most of those were relaxed by a learned potential and then loosely by DFT, which in a few left the potential's cell as it was.", "In our tests the cohesive energies of 22 transition metals missed by 0.4 eV per atom on average, and a compound carries its elements' errors in proportion.", "The states at the Fermi level are averaged over about 0.1 eV.", "A label such as Ir1 counts that element's sites, in the structure's order.", "The formation energy is relative to double hcp La, fcc Ir, fcc Cu and grey Sn.", "Our list of phases has no other structure of this formula, so none was compared.", "r²SCAN puts grey tin, the reference for Sn, about 0.1 eV per atom too far below white tin, the metal (against the real difference in Mehl et al., arXiv:2010.07168). So a metal's formation energy can be about 0.1 eV too high for each Sn atom, as our fit to measured intermetallics also finds, with a wide scatter. That changes its energy above the hull only where elemental Sn is a competing phase."], "values": {"formation_energy_eV_per_atom": -0.566, "energy_above_hull_meV_per_atom": 61, "cohesive_energy_eV_per_atom": 5.57, "band_gap_eV": 0.0, "states_at_fermi_level_per_eV_per_atom": 0.51, "unenhanced_sommerfeld_coefficient_mJ_per_K2_per_mol_of_atoms": 1.21, "density_g_per_cm3": 11.6, "volume_Å3_per_atom": 20.99, "magnetic_order": "none", "formation_energy_with_spin_orbit_eV_per_atom": -0.551, "band_gap_with_spin_orbit_eV": 0.0, "states_at_fermi_level_with_spin_orbit_per_eV_per_atom": 0.55, "dimensions_of_bonding": 3, "is_polar": false, "nearest_neighbours_Å": {"Ir–Sn": 2.61, "Ir–Cu": 2.63, "La–Ir": 3.3}, "neighbours": {"La": "8 Ir (4 at 3.30 and 4 at 3.60 Å), 6 Sn (4 at 3.39 and 2 at 3.45 Å) and 2 Cu at 3.45 Å", "Ir1 and Ir2": "4 Sn at 2.61 Å, 4 Ir at 3.08 Å and 4 La at 3.60 Å", "Ir3": "3 Sn (1 at 2.61 and 2 at 2.63 Å), 2 Cu at 2.63 Å and 4 La at 3.30 Å", "Cu": "4 Ir at 2.63 Å, 4 Sn at 3.08 Å and 4 La at 3.45 Å [distorted cuboctahedron]", "Sn1": "4 Ir at 2.63 Å, 4 Cu at 3.08 Å and 4 La at 3.45 Å [distorted cuboctahedron]", "Sn2": "5 Ir at 2.61 Å and 4 La at 3.39 Å"}, "lowest_mixture_of_other_formulas": [{"formula": "LaIr2Sn2", "space_group": "P4/nmm", "share_of_atoms": 0.75, "formation_energy_eV_per_atom": -0.68, "structure_is_by_analogy": true}, {"formula": "LaIr2", "space_group": "Fd-3m", "share_of_atoms": 0.15, "formation_energy_eV_per_atom": -0.781, "structure_is_from": "the Materials Project"}, {"formula": "Cu", "share_of_atoms": 0.1}], "energy_above_that_mixture_meV_per_atom": 61}, "structure": {"cell": {"a": 4.352, "c": 11.082}, "sites": [["La", "2g", 0, 0.5, 0.2587], ["Ir", "1a", 0, 0, 0], ["Ir", "1b", 0.5, 0.5, 0], ["Ir", "2g", 0, 0.5, 0.6335], ["Cu", "1c", 0.5, 0.5, 0.5], ["Sn", "1d", 0, 0, 0.5], ["Sn", "2g", 0, 0.5, 0.8692]], "relaxed_in": "r²SCAN", "before_relaxation": {"source": "a calculated one from the Alexandria database", "space_group": "P-4m2", "cell": {"a": 4.354, "c": 11.281}, "sites": [["La", "2g", 0, 0.5, 0.2596], ["Ir", "1a", 0, 0, 0], ["Ir", "1b", 0.5, 0.5, 0], ["Ir", "2g", 0, 0.5, 0.6357], ["Cu", "1c", 0.5, 0.5, 0.5], ["Sn", "1d", 0, 0, 0.5], ["Sn", "2g", 0, 0.5, 0.8688]]}}, "notes_on_the_results": {"notes": ["No lower state came from starting with parallel or opposed spins."]}, "run_times": {"relaxation_and_ground_state": ["The learned potential PET-MAD, first guess at the structure, which DFT may not use (10 atoms): 8 s on 4 vCPUs (Intel Xeon).", "Our DFT code, r²SCAN single point, 9 runs: from 13 s (10 atoms, 144 k-points, light settings) to 1.7 min (20 atoms, 72 k-points, spin-polarised, light settings) on 4 vCPUs (Intel Xeon), summing to 7.0 min.", "Our DFT code, r²SCAN single point, 2 runs (20 atoms, 72 k-points, spin-polarised, light settings): 20 to 27 s each on 16 vCPUs (AMD EPYC).", "Our DFT code, r²SCAN relaxation (10 atoms, 196 k-points, 6 steps): 11 s on 16 vCPUs (AMD EPYC).", "Our DFT code, r²SCAN single point with band energies (10 atoms, 256 k-points, bands at 121 k-points): 14 s on 16 vCPUs (AMD EPYC).", "Our DFT code, r²SCAN single point with density of states (10 atoms, 147 k-points, 1,176-point k-mesh for the density of states): 20 s on 16 vCPUs (Intel Xeon).", "Our DFT code, r²SCAN+SOC single point with density of states (10 atoms, 147 k-points, 1,176-point k-mesh for the density of states): 76 s on 16 vCPUs (Intel Xeon).", "Together these used 73 vCPU-minutes."]}}